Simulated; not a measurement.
{"formula": "Rh2Pd3Pt3", "space_group": "Immm", "property": "relaxed structure and formation energy", "method": {"name": "r²SCAN", "program": "dft", "known_error": "On alloys and other crystals with few anions or none in our tests, it missed measured formation enthalpies by 0.05 eV per atom and volumes by 1.5% on average. Its competing phases and elements may have used any of our builds. Put on one zero, their energies agreed within 0.13 meV per atom in nine of ten, but about one magnetic run in fifty ended in another state."}, "notes": ["A learned potential took the relaxation's first steps, and DFT finished it. No distortion of lower symmetry was looked for, except any that an order of spins or orbitals brings, so the crystal may be unstable against one.", "The values with spin–orbit coupling rest on a further run, with no atom moved and the spins started along c. All the others leave it out.", "The hull is built from a list of measured and predicted phases of these elements, in the same method. Most of those were relaxed by a learned potential and then loosely by DFT, which in a few left the potential's cell as it was.", "In our tests the cohesive energies of 22 transition metals missed by 0.4 eV per atom on average, and a compound carries its elements' errors in proportion.", "The states at the Fermi level are averaged over about 0.1 eV.", "A label such as Pd1 counts that element's sites, in the structure's order.", "The formation energy is relative to fcc Rh, fcc Pd (ferromagnetic in r²SCAN, unlike the real metal; the moments lower that metal by about 10 meV per Pd atom) and fcc Pt.", "Our list of phases has no other structure of this formula, so none was compared.", "The magnetic orders were compared without spin–orbit coupling, which is strong on Rh, and can change which is lowest.", "r²SCAN can give a metal moments that are too large, or that the real one lacks, and can choose the wrong order."], "structure": {"cell": {"a": 3.872, "b": 3.915, "c": 15.676}, "sites": [["Rh", "4i", 0, 0, 0.2502], ["Pd", "2a", 0, 0, 0], ["Pd", "4j", 0.5, 0, 0.1278], ["Pt", "2c", 0.5, 0.5, 0], ["Pt", "4j", 0.5, 0, 0.372]], "relaxed_in": "r²SCAN", "before_relaxation": {"source": "a calculated one from the Alexandria database", "space_group": "Immm", "cell": {"a": 3.929, "b": 3.941, "c": 15.667}, "sites": [["Rh", "4i", 0, 0, 0.2505], ["Pd", "2a", 0, 0, 0], ["Pd", "4j", 0.5, 0, 0.1279], ["Pt", "2c", 0.5, 0.5, 0], ["Pt", "4j", 0.5, 0, 0.372]]}}, "values": {"formation_energy_eV_per_atom": -0.014, "energy_above_hull_meV_per_atom": 19, "cohesive_energy_eV_per_atom": 5.04, "band_gap_eV": 0.0, "states_at_fermi_level_per_eV_per_atom": 1.05, "unenhanced_sommerfeld_coefficient_mJ_per_K2_per_mol_of_atoms": 2.48, "density_g_per_cm3": 15.52, "volume_Å3_per_atom": 14.85, "magnetic_order": "ferromagnetic", "kind_of_order_is_decided_in_this_method": true, "net_moment_μB_per_formula_unit": 4.61, "formation_energy_with_spin_orbit_eV_per_atom": -0.015, "band_gap_with_spin_orbit_eV": 0.0, "states_at_fermi_level_with_spin_orbit_per_eV_per_atom": 1.14, "dimensions_of_bonding": 3, "is_polar": false, "nearest_neighbours_Å": {"Rh–Pt": 2.72, "Rh–Pd": 2.73, "Pd–Pt": 2.75}, "neighbours": {"Rh": "4 Pt (2 at 2.72 and 2 at 2.74 Å), 4 Pd (2 at 2.73 and 2 at 2.74 Å) and 4 Rh at 2.75 Å [cuboctahedron]", "Pd1": "8 Pt (4 at 2.75 and 4 at 2.80 Å) and 4 Pd at 2.79 Å [cuboctahedron]", "Pd2": "4 Rh (2 at 2.73 and 2 at 2.74 Å), 6 Pt (4 at 2.75 and 2 at 2.80 Å) and 2 Pd at 2.79 Å [cuboctahedron]", "Pt1": "8 Pd (4 at 2.75 and 4 at 2.80 Å) and 4 Pt at 2.79 Å [cuboctahedron]", "Pt2": "4 Rh (2 at 2.72 and 2 at 2.74 Å), 6 Pd (4 at 2.75 and 2 at 2.80 Å) and 2 Pt at 2.79 Å [cuboctahedron]"}, "lowest_mixture_of_other_formulas": [{"formula": "Pd5Pt3", "space_group": "R-3m", "share_of_atoms": 0.333, "formation_energy_eV_per_atom": -0.035, "structure_is_from": "Alexandria"}, {"formula": "PdPt", "space_group": "R-3m", "share_of_atoms": 0.333, "formation_energy_eV_per_atom": -0.04, "structure_is_from": "the Materials Project"}, {"formula": "Rh3Pt", "space_group": "I4/mmm", "share_of_atoms": 0.333, "formation_energy_eV_per_atom": -0.023, "structure_is_from": "the Materials Project"}], "energy_above_that_mixture_meV_per_atom": 19}, "run_times": {"relaxation_and_ground_state": ["The learned potential PET-MAD, first guess at the structure, which DFT may not use (8 atoms): 14 s on 4 vCPUs (AMD EPYC).", "r²SCAN single point, 9 runs (8 atoms): from 10 s (64 k-points, spin-polarised) to 25 s (392 k-points, spin-polarised, light settings) on 4 vCPUs (AMD EPYC), summing to 2.7 min.", "r²SCAN single point, 13 runs (spin-polarised): from 14 s (8 atoms, 800 k-points) to 44 s (16 atoms, 240 k-points, light settings) on 16 vCPUs (AMD EPYC), summing to 6.6 min.", "r²SCAN relaxation, 2 runs (spin-polarised): 13 s (8 atoms, 320 k-points, 5 steps) and 47 s (16 atoms, 400 k-points, 4 steps) on 16 vCPUs (AMD EPYC).", "r²SCAN single point, 4 runs (8 atoms, 392 k-points, spin-polarised, light settings): 2.9 to 3.7 min each on 4 vCPUs (AMD EPYC), summing to 14 min.", "r²SCAN single point, 15 runs (16 atoms, spin-polarised, light settings): from 39 s (240 k-points) to 2.1 min (200 k-points) on 16 vCPUs (AMD EPYC), summing to 21 min.", "r²SCAN single point with band energies (8 atoms, 800 k-points, bands at 296 k-points, spin-polarised): 27 s on 16 vCPUs (AMD EPYC).", "r²SCAN single point with density of states (8 atoms, 144 k-points, 1,152-point k-mesh for the density of states, spin-polarised): 16 s on 16 vCPUs (AMD EPYC).", "r²SCAN+SOC single point with density of states (8 atoms, 144 k-points, 1,152-point k-mesh for the density of states): 33 s on 16 vCPUs (AMD EPYC).", "Together these used 9.0 vCPU-hours."]}}